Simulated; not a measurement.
{"material": "amorphous Ta₈₀Bi₂₀ oxide", "nominal_atomic_percent": {"Bi": 6.06, "O": 69.7, "Ta": 24.24}, "how_its_cells_were_made": "The learned potential PET-MAD-S 1.6 cooled 6 melts of about 99 atoms (starting temperature 4000 to 4400 K) at 87 to 96 K/ps, with its pressure corrected to DFT's, to 45% of their starting temperature, and then to 300 K in a few ps. VASP, in r²SCAN+rVV10 without spin, then relaxed each glass's atoms and volume at 0 K. Springs kept the hot anions from pairing. So fast a quench leaves more disorder than a real glass has, and the composition may really crystallise or unmix.", "cells": 6, "density": {"method": "The volume that VASP's r²SCAN+rVV10 gave after the learned potential's quench.", "known_error": "It was 4% from the measured density (root mean square) in 45 oxide glasses and dense films.", "g_per_cm3": 7.81}, "thermal_conductivity": {"method": "Calculated by the harmonic theory of Allen and Feldman, in r²SCAN+rVV10 without spin, by our plane-wave PAW DFT code. That relaxed each cell's atoms again at its volume, to 0.003 eV/Å, and found its force constants by perturbation theory, at 500 eV and Γ. They were interpolated to 4×4×4 wavevectors, with the long-ranged forces of the Born charges. A mode's diffusivity sums its couplings to the others by the heat flux, and we gave that sum's delta function a Gaussian's standard deviation of 1 to 1.1 meV, which is four spacings of the lower half of the modes. The modes have Bose–Einstein statistics, and the structure is frozen at every temperature. Anharmonicity, the long free paths of sound waves, any electrons' heat and a film's interfaces are left out.", "known_error": "It usually reads low, and it failed its check on films. For about 55 bulk oxide glasses at room temperature, it gave a median 0.8 of the measured value, and 0.65 to 1.1 for eight in ten. About a quarter of those were measured as diffusivities, which we multiplied by our own heat capacities. For 19 oxide and nitride films the median was 0.8 too, but that range was 0.5 to 1.6, and it predicted the changes between one laboratory's films no better than assuming none. In–Zn and In–Ga–Zn oxides read 0.45 to 0.75, and no oxide of Hf or Zr could be checked. Other temperatures are nearly unchecked, and the cold values can be much lower still, as Si₃N₄'s was at 100 K.", "numerical_tests": "In tests on three to fourteen oxide cells each, other k-points, a higher cutoff or HSE06 moved the value at 300 K by under 2%. Twice the atoms moved Al₂O₃'s by 2%, and SiO₂'s by −1 ± 8%. VASP's force constants, with our own sum, agreed within 3% in two cells.", "cautions": ["Some of these results are doubtful; see the notes after them."], "at_300_k_w_per_m_k": 0.634, "its_standard_error_over_the_cells": 0.02, "by_cell_at_300_k_w_per_m_k": {"1": 0.577, "2": 0.655, "3": 0.661, "4": 0.6, "5": 0.685, "6": 0.624}, "thermal_diffusivity_at_300_k_mm2_per_s": 0.292, "by_temperature_w_per_m_k": {"100 K": 0.337, "150 K": 0.449, "200 K": 0.53, "250 K": 0.59, "300 K": 0.634, "400 K": 0.691, "500 K": 0.725, "600 K": 0.746}, "notes_on_the_results": {"cautions": ["In cell 4, some interpolated modes away from Γ are imaginary, and are left out."]}}, "minimum_thermal_conductivity": {"method": "Cahill and Pohl's formula, for comparison, with the speeds of sound from Voigt's averages of VASP's r²SCAN+rVV10 elastic constants. For those a learned potential proposed how the ions follow a strain.", "known_error": "For about 75 oxides and nitrides, the value at 300 K was a median 1.0 times the measured one, and 0.7 to 1.6 for eight in ten. Such cells' Young's moduli average about a fifth under the measured ones, so the speeds are probably a tenth low.", "longitudinal_and_transverse_speeds_km_per_s": [3.7, 2.03], "at_300_k_w_per_m_k": 0.69, "at_high_temperature_w_per_m_k": 0.73}, "thermodynamics": {"method": "Our harmonic sums over the same r²SCAN+rVV10 modes of our DFT code, at constant volume.", "known_error": "They weren't checked against measurements. They leave out anharmonicity, expansion, the glass transition and the configurational entropy.", "heat_capacity_j_per_g_k": {"100 K": 0.128, "150 K": 0.182, "200 K": 0.223, "250 K": 0.254, "300 K": 0.278, "400 K": 0.309, "500 K": 0.327, "600 K": 0.338}, "vibrational_entropy_at_300_k_j_per_k_and_mole_of_atoms": 21.9, "zero_point_energy_mev_per_atom": 68.1}, "vibrations": {"method": "Our sums over the same harmonic r²SCAN+rVV10 modes and Allen–Feldman diffusivities of our DFT code, with the cells pooled. A participation ratio is 1 where all atoms share a mode's energy equally.", "known_error": "They weren't checked against measurements. In four cells of various glasses, VASP's wavenumbers agreed within about 5 cm⁻¹ (root mean square). So small a cell describes the lowest band poorly, and overstates a localised mode's participation ratio.", "columns": ["per cent of the modes", "their mean diffusivity in mm²/s", "per cent of the conductivity at 300 K", "their mean participation ratio at Γ", "per cent of the infrared intensity at Γ, by the Born charges of every cell"], "by_wavenumber_per_cm": {"0 to 100": [13.8, 0.422, 26.3, 0.23, 1.4], "100 to 200": [18.3, 0.295, 23.5, 0.35, 5.6], "200 to 300": [15.8, 0.276, 17.5, 0.37, 13.9], "300 to 400": [13.3, 0.273, 13.2, 0.34, 13.8], "400 to 500": [11.5, 0.204, 7.4, 0.24, 12.3], "500 to 600": [7.3, 0.201, 3.9, 0.16, 16.5], "600 to 700": [8.3, 0.241, 4.2, 0.2, 21.7], "700 to 800": [3.9, 0.268, 1.8, 0.17, 8.9], "800 to 900": [4.3, 0.291, 1.7, 0.19, 3.6], "900 to 1000": [3.5, 0.149, 0.6, 0.13, 2.2], "1000 to 1100": [0.1, 0.125, 0.0, 0.07, 0.0]}}, "dielectric_response": {"method": "Perturbation theory in r²SCAN+rVV10 by our DFT code, on a shifted 2×2×2 mesh, with the ions' part from the harmonic modes at Γ. One soft mode can dominate that part in a cell, so these are medians over every cell.", "known_error": "These weren't themselves checked against measurements. In 356 oxide cells both constants were a median 2% above those of a method in VASP, whose static constant erred by about 25% against measured oxides. That one was 1.6 to 1.8 times too high for five of nine films with much La or Zr, and only 0.4 to 0.6 of the four highest measured constants, those of Nb₂O₅, SrTa₂O₆, LaLuO₃ and a bismuth borate.", "electronic_dielectric_constant": 4.46, "static_dielectric_constant": 24.5, "mean_born_charges_e": {"Bi": 4.45, "O": -2.54, "Ta": 6.21}}, "run_times": ["r²SCAN+rVV10 relaxation, perturbation theory with a field and Allen–Feldman sums in our DFT code, 6 runs (99 atoms): 459 to 630 s each on 16 vCPUs (AMD EPYC)."]}